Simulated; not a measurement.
{"formula": "TlVF2", "space_group": "R-3m", "property": "magnetic ground state among collinear orders", "method": {"name": "r²SCAN+U+rVV10 (U = 1 eV on V)", "program": "dft", "known_error": "On oxides and halides with a U in our tests, it told rightly whether a magnet has a net moment or is an antiferromagnet in 158 of 184, missed measured ordered moments by 0.3 μB on average, and gave an order to 10 of 11 that really have none. Its competing phases and elements may have used any of our builds. Put on one zero, their energies agreed within 0.13 meV per atom in nine of ten, but about one magnetic run in fifty ended in another state."}, "notes": ["The moments are spins alone, and a site's is that within a sphere whose radius is about 0.4 of its atom's shortest bond.", "The values with spin–orbit coupling rest on a further run, with no atom moved and the spins started along c. All the others leave it out."], "caution": "Some of these results are doubtful; see the notes after them.", "values": {"magnetic_order": "antiferromagnetic", "kind_of_order_is_decided_in_this_method": false, "net_moment_μB_per_formula_unit": 0.0, "site_moments_μB": {"V": [2.28, -2.28]}, "with_spin_orbit": {"sizes_of_spin_moments_μB": {"V": 2.28}}, "without_it_on_the_same_k_points": {"sizes_of_spin_moments_μB": {"V": 2.28}}, "list_of_orders": [{"order": "spins opposed in 2/3 of the V–V pairs at 3.27 Å, 1/3 at 5.67 Å and 1/3 at 8.27 Å", "energy_meV_per_magnetic_atom": -1.6}, {"order": "spins opposed in 2/3 of the V–V pairs at 3.27 Å, 2/3 at 5.67 Å and 1/3 at 8.27 Å", "energy_meV_per_magnetic_atom": -1.6}, {"order": "the ground state's order (spins opposed in 2/3 of the V–V pairs at 3.27 Å, 2/3 at 5.67 Å and 2/3 at 8.27 Å)", "energy_meV_per_magnetic_atom": -1.5}, {"order": "spins opposed in 2/3 of the V–V pairs at 3.27 Å, 1/3 at 5.67 Å and 2/3 at 8.27 Å", "energy_meV_per_magnetic_atom": -1.3}, {"order": "parallel spins", "energy_meV_per_magnetic_atom": 0}]}, "structure": {"cell": {"a": 3.263, "c": 24.228}, "sites": [["Tl", "3a", 0, 0, 0], ["V", "3b", 0, 0, 0.5], ["F", "6c", 0, 0, 0.1282]], "relaxed_in": "r²SCAN+U+rVV10 (U = 1 eV on V)", "starting_structure": "a calculated one from the Alexandria database"}, "ground_state": {"method": "r²SCAN+U+rVV10", "program": "dft", "energy_above_hull_meV_per_atom": 195}, "notes_on_the_results": {"notes": ["By their coarse meshes of k-points, the list's energies can be several meV off.", "The crystal's strongest bonds, judged by their lengths, formed layers before its relaxation, and now form a three-dimensional network.", "The magnetic order is undecided, since the lowest states are too close to rank with confidence. One of them has a net moment of 3.0 μB per formula unit, and the values are for another. Spins are opposed in 2/3 of the V–V pairs at 3.26 Å. The spins form alternating (012) layers, 2.8 Å apart.", "This is the lowest state found from 12 collinear starts. The list's distances and energies, per V, are from rougher runs with fewer k-points, on the structure relaxed from parallel spins. With the two compared states relaxed and with the full k-points, this state lies 3.2 meV per V below parallel spins. The order that is lowest in the list has no final run to set against this one, so the pattern of the opposed spins is in doubt. The list leaves out further states, from −1.1 up.", "In its magnetic order, a distortion strains the crystal by up to 0.7% and shifts atoms by up to 0.01 Å, which is averaged out in the structure that is given.", "The electrons with a U may settle in several states, and this is the lowest that a search found in this cell.", "The crystal comes out as a metal with its U, which suits insulators: a U favours moments, and an order of charges or orbitals that would open a gap can be missed."]}}